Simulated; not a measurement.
{"formula": "K3NpCl7", "space_group": "Cm", "property": "magnetic ground state among collinear orders", "method": {"name": "r²SCAN+rVV10", "program": "dft", "known_error": "On compounds of Ce, Yb and the actinides in our tests, it told rightly whether a magnet has a net moment or is an antiferromagnet in 29 of 41, and gave moments to 30 of 43 that have no magnetic order."}, "notes": ["The moments are spins alone, and a site's is that within a sphere whose radius is about 0.4 of its atom's shortest bond.", "The values with spin–orbit coupling rest on a further run, with no atom moved and the spins started along c. All the others leave it out. A small change in an actinide's spin doesn't show that the coupling matters little.", "A partly filled 5f shell has several states in r²SCAN, and a calculation can end in one that is up to 0.1 eV per atom above the lowest, with another gap and another ranking of the magnetic orders.", "The moments on neptunium are the spins alone, without the orbital moment, which opposes the spin and is usually as large or larger. The real moments on neptunium, and their order, may be quite different, or they may vanish.", "r²SCAN puts the filled 5f levels of neptunium too high and the empty ones too low, so the real gap may be much wider than r²SCAN's, as it was by 1.5 to 2 eV in our tests of three dioxides.", "With spin–orbit coupling a gap in r²SCAN+rVV10 is usually too narrow, so it needn't be nearer the real one than the gap without."], "caution": "Some of these results are doubtful; see the notes after them.", "values": {"magnetic_order": "ferromagnetic", "kind_of_order_is_decided_in_this_method": false, "net_moment_μB_per_formula_unit": 3.0, "magnetisation_T": 0.1, "site_moments_μB": {"Np": 2.88}, "with_spin_orbit": {"sizes_of_spin_moments_μB": {"Np": 2.74}, "net_spin_moment_μB_per_formula_unit": 2.87}, "without_it_on_the_same_k_points": {"sizes_of_spin_moments_μB": {"Np": 2.88}, "net_spin_moment_μB_per_formula_unit": 3.0}, "list_of_orders": [{"order": "parallel spins", "energy_meV_per_magnetic_atom": 0}, {"order": "spins opposed in all of the Np–Np pairs at 7.10 Å and all at 8.20 Å", "energy_meV_per_magnetic_atom": 0.1}, {"order": "spins opposed in half of the Np–Np pairs at 7.10 Å and none at 8.20 Å", "energy_meV_per_magnetic_atom": 0.2}, {"order": "spins opposed in half of the Np–Np pairs at 7.10 Å and all at 8.20 Å", "energy_meV_per_magnetic_atom": 0.2}]}, "structure": {"cell": {"a": 10.392, "b": 9.675, "c": 8.201, "beta": 123.45}, "sites": [["K", "2a", 0, 0, 0], ["K", "4b", 0.0074, 0.2679, 0.5136], ["Np", "2a", 0.4509, 0, 0.974], ["Cl", "2a", 0.1249, 0, 0.7374], ["Cl", "2a", 0.3506, 0, 0.2165], ["Cl", "2a", 0.6465, 0, 0.8586], ["Cl", "4b", 0.1366, 0.3112, 0.2346], ["Cl", "4b", 0.3608, 0.2291, 0.7534]], "relaxed_in": "r²SCAN+rVV10", "starting_structure": "a calculated one from the Alexandria database"}, "ground_state": {"method": "r²SCAN+rVV10", "program": "dft", "energy_above_hull_meV_per_atom": 34}, "notes_on_the_results": {"notes": ["By their coarse meshes of k-points, the list's energies can be several meV off.", "The magnetic order is undecided, since the lowest states are too close to rank with confidence. One of them has opposed spins and no net moment, and the values are for another. The spins lie 7.1 Å or more apart and hardly couple, so they would be paramagnetic at all but the lowest temperatures.", "This is the lowest state found from seven collinear starts. The list's distances and energies, per Np, are from rougher runs with fewer k-points, on the structure relaxed from parallel spins. With the full k-points, and relaxed only where that promised a gain, the best other state lies 0.1 meV per Np higher. The list leaves out further states, from +0.2 up."]}}